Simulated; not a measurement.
{"formula": "Cu2ZnSiTe2S2", "space_group": "C2", "property": "point defect", "of": {"defect": "Zn vacancy"}, "method": {"name": "r²SCAN supercell at one k-point, searched from several starting structures in PBEsol, corrected for its size, and set against HSE06's band edges", "program": "VASP 6.6.1, with our DFT code for the band edges and the permittivity, and pydefect 0.10.1 for the correction"}, "notes": ["Charges from +2 to −2 were calculated, in a supercell of 48 atoms whose images lie 10.5 Å apart. There, at one mean-value k-point, away from Γ, VASP relaxed 19 defect structures with PBEsol, and then, with r²SCAN, the best at each charge that the defect held. A relaxation stops, often at its first step in the second functional, once it is predicted to gain under 4 meV more in the first or 8 meV in the second, and that gain is counted. One that runs out of steps may have up to 50 meV left. The size correction (after Kumagai and Oba) uses a static permittivity of 10.8 to 11.4 by axis.", "At a charge of 0 or above, the vacancy's holes can bond the anions around it in many ways. So further starting structures brought those anions together, or moved one towards the empty site. The most promising new structures, if any, were also relaxed in r²SCAN, and count where it finds them clearly lower. A still lower one isn't ruled out.", "The remaining notes are on the crystal's structure and ground state.", "r²SCAN puts Cu's and Ag's filled d levels too high, so such a compound's gap is typically 0.6 to 1.1 eV too narrow, and can close."], "caution": "Some of these results are doubtful; see the notes after them.", "structure": {"cell": {"a": 12.405, "b": 5.602, "c": 5.575, "beta": 115.35}, "sites": [["Cu", "4c", 0.2496, 0, 0.3062], ["Zn", "2a", 0, 0.4745, 0], ["Si", "2b", 0, 0.0402, 0.5], ["Te", "4c", 0.1335, 0.7689, 0.871], ["S", "4c", 0.1192, 0.245, 0.383]], "relaxed_in": "r²SCAN", "starting_structure": "a calculated one from the Open Quantum Materials Database"}, "values": {"host_band_gap_eV": 1.78, "stable_charges": [0, -1, -2], "transition_levels": [{"charges": "0/-1", "above_valence_band_eV": 0.06, "below_conduction_band_eV": 1.72, "kind": "probably a shallow acceptor"}, {"charges": "-1/-2", "above_valence_band_eV": 0.37, "below_conduction_band_eV": 1.41}], "formation_energy_with_fermi_level_at_valence_band_top_eV": {"0": 1.69, "-1": 1.75, "-2": 2.12}, "formation_energy_with_fermi_level_in_mid_gap_eV": 0.34, "growth_for_these_energies": {"favours_the_defect": "most", "chemical_potentials_from_elements_at_0_K_eV": {"Zn": -0.95}, "in_equilibrium_with": ["the phases into which the crystal would decompose, in its place", "solid Cu₄Si from our own calculations", "solid SiS₂ from the Materials Project", "solid ZnTe from the Materials Project", "solid Cu₃SiTe₄ from Alexandria", "solid Cu₂ZnSiS₄ from the Materials Project"]}, "unpaired_electrons": {"0": 0, "-1": 1, "-2": 0}}, "ground_state": {"method": "r²SCAN", "program": "our DFT code", "energy_above_hull_meV_per_atom": 54, "magnetic_order": "none"}, "notes_on_the_results": {"notes": ["Aligned by the mean electrostatic potential, HSE06's valence-band top lies 0.55 eV below r²SCAN's, and its conduction-band bottom 0.12 eV above r²SCAN's, whose gap is 1.11 eV with the supercell's settings. These values leave out spin–orbit coupling, which narrows the ground state's gap by 0.07 eV. Unless it is said below, a deep level stays put while those edges move, so its depth changes by that edge's shift.", "At a charge of 0 and −1 the hole has a wide orbital made of the band's own states, so that hole's energy is counted from the valence-band top, and moves with it from r²SCAN to HSE06.", "At a charge of −2, its 2 nearest S (at first 2.39 Å away) move about 0.05 Å outwards, and its 2 nearest Te (at first 2.65 Å away) move about 0.15 Å inwards. At a charge of −1, with one unpaired electron, its 2 nearest S (at first 2.39 Å away) move about 0.05 Å outwards, and its 2 nearest Te (at first 2.65 Å away) move about 0.2 Å inwards. At a charge of 0, its 2 nearest S (at first 2.39 Å away) move about 0.05 Å outwards, and its 2 nearest Te (at first 2.65 Å away) move about 0.2 Å inwards.", "These energies put the crystal 54 meV per atom above its competing phases of other formulas, so it is taken as level with them, which narrows the chemical potentials' range or fixes them.", "The following capture's numbers are only for information, and aren't settled, since a carrier has a wide orbital, which so small a cell confines. At a charge of −1 the defect can capture an electron from the conduction-band bottom, which frees 1.41 eV. The atoms then move, by 0.8 amu^½ Å in mass-weighted distance, and give 0.06 eV to phonons, so the emission peaks at 1.35 eV. Of that relaxation, 0.04 eV is the correction for the cell's size, mostly for the ions' polarisation beyond it. The motion and its forces are only those within the cell. They relax too little within the cell for the phonons' energy to be told from noise, but by a classical estimate the band is 0.13 eV wide at half its height at 300 K. As it came, that energy is 28 meV, for a Huang–Rhys factor of 2.2, which is only for information. The two states' parabolas cross 7.3 eV up, which is the classical barrier to capture without light. Any error in HSE06's gap passes into these energies.", "With the Fermi level less than 0.72 eV below the conduction-band bottom its energy is below zero, so it would form until it had pushed the Fermi level back. No growth is in equilibrium with so unstable a crystal. Its own atoms' chemical potentials are on average 0.05 eV higher than those that are used, and one element's may be many times that, which would shift the formation energies, but not the levels.", "The level (0/−1) is probably shallow, since nearly all of its depth is the correction for the cell's size."], "on_the_method": {"known_error": "This sort of defect wasn't checked systematically, but donors' levels deeper than 0.1 eV were 0.4 eV from measured ones on average, and anion vacancies' 0.6 eV; formation energies were 0.5 eV off for Schottky and Frenkel pairs, nearly all in halides, and a like calculation of neutral oxygen vacancies was 0.8 eV off."}}, "run_times": {"this_property": ["Our DFT code, r²SCAN single point (8 atoms, 48 k-points): 9 s on 4 vCPUs (Intel Xeon 6975P-C).", "Our DFT code, HSE06 single point with band energies (8 atoms, 100 k-points, bands at 3 k-points): 2.0 min on 16 vCPUs (AMD EPYC).", "Our DFT code, r²SCAN single point with band energies (8 atoms, 135 k-points, bands at 4 k-points): 13 s on 4 vCPUs (AMD EPYC).", "Our DFT code, r²SCAN DFPT Γ-point phonons, permittivity and Born charges with their ground state (8 atoms, 128 k-points, further k-points of its own for the field's response): 2.9 min on 4 vCPUs (AMD EPYC 9R45).", "pydefect, finite-size charge corrections, 15 runs: 2 to 4 s each on 4 vCPUs, summing to 36 s.", "Its runs, timed or not, include those on the perfect crystal, and any on an element, but not those behind its hull of competing phases."]}}